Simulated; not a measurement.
{"fragment": "CH3N(CH3)CH2CHN(CH3)CH3", "formula": "C6H15N2", "face": "Ni(111)", "about": "Part of a network of reactions for the thermal atomic layer deposition of Ni on itself. The slab was cut from the crystal at rev-vdW-DF2's lattice (a = 3.497 Å), and is 6.1 Å thick, with its lowest 50% of atoms held. It's a magnet in rev-vdW-DF2, with up to 0.7 μB on an atom, and the learned potentials that proposed its structures take no spin. In rev-vdW-DF2's tests of this slab with Cl, CO and an adatom, a finer k-mesh than the energies' moved an energy of adsorption by up to 0.01 eV (0.8%), a wider cell (where the site was the same) by 0.007 eV (0.4%), and more held layers by 0.01 eV (0.6%), where the percentages are of those energies' mean size. r²SCAN+rVV10 makes the clean slab a stronger magnet than rev-vdW-DF2 does (0.81 μB an atom against 0.65), and can stand apart on it: counted from CH₄ and H₂, it puts a C atom 0.48 eV higher, against at most 0.13 on the pure metals without spin.", "method": "Plane-wave PAW DFT. rev-vdW-DF2 made the structures and vibrations, from starts that learned potentials proposed, and r²SCAN+rVV10, optB88-vdW and RPBE are single points on those structures. optB88-vdW is close kin to rev-vdW-DF2, so their agreement shows little, and RPBE has no dispersion, so it binds large fragments too weakly. A star marks what is adsorbed. Each fragment is alone in its cell on a clean face, where a film that grows is crowded and rough. Energies are electronic, with no zero-point energy unless they say so. The slab is Ni64, with its lowest 32 atoms held, in a cell of 0.85 nm² by 22.5 Å, with a dipole correction. Its k-mesh is 2×2 shifted for structures and 3×3 shifted for energies, which are extrapolated from a Gaussian smearing of 0.2 eV. Each energy had a search for lower electronic states. rev-vdW-DF2's also tested for a magnet, and the other methods have spin only where it found one. Free molecules and solids were relaxed in rev-vdW-DF2 too, in cells and meshes of their own, and each method has one cutoff for them and the slab. Atoms count as bonded within 1.22 times the sum of their covalent radii plus 0.1 Å, and hollows of different stacking aren't told apart. Wavenumbers are with the slab held still, so by the reduced mass the stretch of a bond to one of its atoms is too low, by up to about half where that atom is much the lighter.", "search": "The learned potential PET-MAD relaxed 112 starts, which were made by docking it at random sites. It then tried 96 changes to the lowest. Another learned potential relaxed 144 more starts. DFT relaxed 4 of the proposed structures.", "known_errors": ["Against 9 binding energies of H, O and small molecules on Ru, Rh and Ir, derived from measurements, the mean absolute error was 0.33 eV (29% of the mean size) in rev-vdW-DF2, 0.49 (43%) in r²SCAN+rVV10, 0.33 (29%) in optB88-vdW and 0.29 (25%) in RPBE. In rev-vdW-DF2, all of them were too strong. RPBE's error is mostly that of NH₃ and two alkanes, which it binds too weakly or not at all. In rev-vdW-DF2, 7 differences between them of over 0.2 eV (0.61 on average) were 25% off, and 100% had the right sign. So rev-vdW-DF2 missed our pass mark (0.2 eV and 25%, with differences under 50% off and 85% right in sign). Trends between faces are barely tested. No measured case had a halogen, a precursor or a large ligand, or was on Mo or a compound.", "A random 75 early fragments were searched again, about three times as hard and from another seed. In rev-vdW-DF2 that found a state over 0.1 eV lower (3% of a mean formation energy) in 6 of them, by at most 0.8 eV. The larger ones among them had had about 50 to 65 starts on PET-MAD, where later ones have 112."], "formation_energy_eV": {"reaction": "6 CH4(g) + 2 NH3(g) → CH3N(CH3)CH2CHN(CH3)CH3* + 7.5 H2(g)", "rev-vdW-DF2": 4.46, "r²SCAN+rVV10": 4.93, "optB88-vdW": 4.31, "RPBE": 8.02, "range": "3.71 eV, 68% of their mean size (0.62 eV without RPBE)", "signs": "agree"}, "in_rev-vdW-DF2": {"bonded": "N to 1 Ni (×2); C to 1 Ni", "bonds_to_the_slab_Å": {"N5–Ni(s)": [2.03], "C10–Ni(s)": [1.97], "N15–Ni(s)": [2.11]}, "own_bonds_Å": {"C1–N5": 1.48, "N5–C6": 1.48, "N5–C10": 1.5, "C10–C12": 1.52, "C12–N15": 1.48, "N15–C16": 1.48, "N15–C20": 1.48}, "bader_charge_e": -0.08, "bader_charges_e": {"C1": 0.29, "N5": -0.92, "C6": 0.29, "C10": 0.12, "C12": 0.29, "N15": -0.91, "C16": 0.28, "C20": 0.28}, "work_function_eV": {"clean": 5.33, "with_it": 3.34}, "d_band_centre_of_the_bonded_atoms_when_clean_eV": -1.46, "moment_of_the_cell_μB": {"clean": 41.45, "with_it": 40.44}, "largest_move_of_a_slab_atom_Å": 0.19, "wavenumbers_cm-1": "75 87 94 145 169 195 202 214 234 289 301 305 327 340 347 411 443 461 474 512 537 773 836 865 923 970 993 998 1037 1050 1072 1078 1114 1140 1146 1172 1210 1221 1258 1309 1356 1372 1377 1395 1400 1405 1410 1413 1419 1420 1431 1432 1438 1447 2787 2859 2862 2867 2883 2889 2926 2931 2962 2964 2989 2999 3001 3007 3020", "poses_and_their_eV_above_it_on_the_structures_mesh": [["N to 1 Ni (×2); C to 1 Ni", 0.0], ["N to 1 Ni (×2); C to 2 Ni; H to 1 Ni", 0.05], ["N to 1 Ni (×2); C to 1 Ni", 0.08], ["C to 1 Ni; N to 1 Ni", 0.22]], "structure_Å": "C1 0.00 0.00 2.92; H2 0.02 -0.99 2.46; H3 0.32 -0.06 3.98; H4 -1.04 0.36 2.87; N5 0.85 0.96 2.17; C6 0.68 2.29 2.80; H7 -0.37 2.60 2.72; H8 1.31 3.03 2.28; H9 0.98 2.23 3.87; C10 2.30 0.63 2.02; H11 2.87 1.45 2.50; C12 2.68 -0.71 2.63; H13 2.01 -1.51 2.27; H14 2.59 -0.67 3.75; N15 4.06 -1.15 2.30; C16 4.27 -2.48 2.91; H17 3.53 -3.19 2.52; H18 4.18 -2.41 4.01; H19 5.28 -2.84 2.64; C20 5.05 -0.22 2.88; H21 4.96 0.78 2.41; H22 4.89 -0.13 3.98; H23 6.06 -0.60 2.68; Ni(s) 0.42 0.93 0.18; Ni(s) 2.85 0.89 0.15; Ni(s) 4.16 -1.24 0.19"}, "run_times": ["a search for a fragment's poses with the learned potential PET-MAD (87 atoms): 477 s on 16 vCPUs (Intel Xeon).", "relaxations with a learned potential, and not DFT (87 atoms): 25 s on one shared H100.", "rev-vdW-DF2 relaxation of a slab, 5 runs (64 to 87 atoms): 78 to 214 s each on 16 vCPUs (AMD EPYC).", "rev-vdW-DF2 single point on a slab, with a search for lower electronic states, 4 runs (64 to 87 atoms): 145 to 346 s each on 16 vCPUs (AMD EPYC, Intel Xeon).", "r²SCAN+rVV10 single point on a slab, with a search for lower electronic states, 2 runs (64 to 87 atoms): 550 to 699 s each on 16 vCPUs (Intel Xeon).", "optB88-vdW single point on a slab, with a search for lower electronic states, 2 runs (64 to 87 atoms): 158 to 674 s each on 16 vCPUs (AMD EPYC, Intel Xeon).", "RPBE single point on a slab, with a search for lower electronic states, 2 runs (64 to 87 atoms): 174 to 316 s each on 16 vCPUs (AMD EPYC, Intel Xeon).", "rev-vdW-DF2 force constants of an adsorbate by finite differences in the DFT code, 4 runs (87 atoms): 778 to 2,288 s each on 16 vCPUs (AMD EPYC, Intel Xeon)."]}